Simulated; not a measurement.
{"formula": "FeRhIrPt", "space_group": "Pmmm", "property": "band gap", "method": {"name": "HSE06, without phonons or spin–orbit coupling", "program": "dft", "known_error": "In our tests HSE06 closed several narrow gaps, of up to 0.3 eV, and an optical one of 0.75 eV. A zero can also be false where the real crystal has a lower symmetry."}, "notes": ["The remaining notes are on the crystal's structure and ground state.", "r²SCAN puts the magnetic metals Cr, Fe and Co too low in energy beside many of their compounds, so one that has been made can seem unstable, most of all where that element is among its competing phases.", "r²SCAN can give a metal moments that are too large, or that the real one lacks, and can choose the wrong order."], "caution": "The crystal's structure or ground state is in some doubt; see the notes after the results.", "structure": {"cell": {"a": 3.762, "b": 3.825, "c": 3.875}, "sites": [["Fe", "1a", 0, 0, 0], ["Rh", "1d", 0.5, 0, 0.5], ["Ir", "1f", 0.5, 0.5, 0], ["Pt", "1g", 0, 0.5, 0.5]], "relaxed_in": "r²SCAN", "starting_structure": "a calculated one from the Alexandria database"}, "values": {"band_gap_eV": 0.0}, "ground_state": {"method": "r²SCAN", "program": "dft", "energy_above_hull_meV_per_atom": 32, "band_gap_eV": 0.0, "band_gap_with_spin_orbit_eV": 0.0, "magnetic_order": "antiferromagnetic", "kind_of_order_is_decided_in_this_method": false}, "notes_on_the_results": {"notes": ["The remaining notes are on the crystal's structure and ground state.", "The magnetic order is undecided, since the lowest states are too close to rank with confidence."]}, "run_times": {"this_property": ["HSE06 single point with band energies (8 atoms, 128 k-points, bands at 3 k-points, spin-polarised): 47 s on 16 vCPUs (AMD EPYC).", "HSE06 single point (8 atoms, 128 k-points, spin-polarised): 26 s on 16 vCPUs (AMD EPYC).", "Together these used 19 vCPU-minutes."]}}